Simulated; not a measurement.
{"formula": "KTeS3", "space_group": "P-1", "property": "refractive index and optical absorption", "method": {"name": "r²SCAN+rVV10 by independent particles, moved to HSE06's gap, without excitons, local fields, phonons or spin–orbit coupling", "program": "dft", "known_error": "In our tests on 54 crystals with direct gaps over 1.2 eV, it missed the refractive index measured below the gap by 3% on average, while Abbe numbers were about a quarter too high, and absorption near the edge was often only half the measured."}, "notes": ["If p, d or f levels of Te form a band edge, spin–orbit coupling mixes them, which can brighten a weak or forbidden transition, though not one that parity forbids, and can shrink the spread between polarisations.", "The onsets share the error of HSE06's gap. In our tests on 150 semiconductors to which it gave 1 to 4 eV, HSE06 missed the measured gap by 0.3 eV on average, and was up to about 1 eV too narrow in ionic ones.", "Coordinates of k are in the reciprocal axes of the conventional cell.", "The remaining notes are on the crystal's structure and ground state.", "The gap in r²SCAN+rVV10 is typically 20 to 30% too narrow, by our tests."], "caution": "The crystal's structure or ground state is in some doubt; see the notes after the results.", "structure": {"cell": {"a": 6.737, "b": 6.191, "c": 8.071, "alpha": 113.75, "beta": 107.01, "gamma": 67.97}, "sites": [["K", "2i", 0.0662, 0.2985, 0.1766], ["Te", "2i", 0.2866, -0.0037, 0.6247], ["S", "2i", 0.0594, 0.8451, 0.2714], ["S", "2i", 0.3196, 0.3349, 0.5893], ["S", "2i", 0.5086, 0.8567, 1.0419]], "relaxed_in": "r²SCAN+rVV10", "starting_structure": "a calculated one from the Alexandria database"}, "values": {"refractive_index_at_long_wavelengths": 2.52, "electronic_permittivity": 6.35, "refractive_index_at_589_nm": 2.83, "refractive_index_at_589_nm_by_polarisation": {"nearly perpendicular to the ac plane": 2.34, "at 29° from a": 2.83, "at 47° from c": 3.24}, "birefringence_at_long_wavelengths": 0.58, "birefringence_at_589_nm": 0.899, "abbe_number": null, "onset_of_direct_absorption_at_1_per_μm_eV": 2.37, "onset_above_band_gap_eV": 0.25, "onset_of_direct_absorption_at_10_per_μm_eV": 2.92, "direct_absorption_at_589_nm_per_μm": 0, "efficiency_of_an_ideal_solar_cell_0.5_μm_thick_by_direct_absorption_percent": 14.4}, "ground_state": {"method": "r²SCAN+rVV10", "program": "dft", "energy_above_hull_meV_per_atom": 17, "magnetic_order": "none"}, "notes_on_the_results": {"notes": ["Every transition is moved up by 0.62 eV, which makes the least direct gap 2.19 eV, as in HSE06. The band gap in HSE06 is 2.11 eV, and without phonons nothing is absorbed between the two.", "The transition across r²SCAN+rVV10's least direct gap, at a point near k = (0.24, 0.5, −0.64), is weak: its Kane energy 2|p|²/m is 0.06 eV, as a mean over polarisations. The first transition at that point whose mean Kane energy is 1 eV or more lies 1.68 eV higher.", "Some polarisation reaches 1 per μm at 2.22 eV, and at 2.69 eV all of them do, a spread of 0.46 eV. The first polarisation lies at 57° from c and the last at 21° from b, 79° apart.", "Up to 9 eV, the mean ε₂, smoothed by 0.1 eV, has peaks of 9.7 at 4.2 eV and 6.4 at 8.1 eV.", "The mean index rises by 0.3455 from 656 to 486 nm, for an Abbe number of 5.3, which doesn't count, since the crystal absorbs at or near those wavelengths.", "Sunlight (AM1.5G) offers 12.2 mA/cm² above the band gap of 2.11 eV, of which a film 500 nm thick on a mirror, with no reflection at its front, absorbs 8.7 by direct transitions. With only the radiative loss of a perfect absorber with that gap, a film's efficiency would be 14.4%.", "The remaining notes are on the crystal's structure and ground state.", "The crystal's relaxation moved far from the starting structure."]}, "run_times": {"this_property": ["HSE06 single point with band energies (10 atoms, 60 k-points, bands at 11 k-points): 12 s on 16 vCPUs (AMD EPYC).", "r²SCAN+rVV10 single point with independent-particle optics (10 atoms, 60 k-points, 94 bands, k·p interpolation between the k-points): 62 s on 4 vCPUs (Intel Xeon).", "r²SCAN+rVV10 single point with independent-particle optics (10 atoms, 60 k-points, 1 k-point for the optics, 19 empty bands): 43 s on 4 vCPUs (Intel Xeon).", "Together these used 10 vCPU-minutes."]}}